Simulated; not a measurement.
{"formula": "VFe2Rh5", "space_group": "Pbam", "property": "orbital make-up of the electronic states", "method": {"name": "r²SCAN, with Löwdin's projections of the states", "program": "our DFT code", "known_error": "In our tests on 61 crystals, our DFT code and VASP agreed within 0.05 eV on a centre and 1 point on a share nine times in ten, but another choice of orbitals often changes a share by 10 to 60% of itself, and typically moves a centre by 0.1 eV, or by 0.3 for an early metal's d and 0.7 for a metal's p."}, "notes": ["Our DFT code projects the states on free atoms' orbitals, made orthogonal by Löwdin's method, and our own script averages over energy, so counts and shares are approximate.", "A shell's centre is the mean energy of the middle 80% of its filled states, over all its element's atoms, and its marks are the means around their 10% and 90% points. Its count includes its share of the bonds, so a formally empty shell has one too.", "Energies are from the Fermi level, and states are counted down to −12 eV, or −17 for V 3d. A shell may have gaps between its marks, so its centre is a mean and needn't be a level. Weight in a distant band can pull a mark far out, and the centre too.", "Densities of states are of both spins, and are converged to about 5%, except beside narrow peaks and in dips. Those at the Fermi level are averaged over about 0.1 eV, so beside a steep edge they take in its tail.", "The rest of the states lies in shells that aren't named, such as most elements' outer s, or in no orbital, as between the atoms. Most metals' empty p shells aren't projected on, so their neighbours' counts and shares take in part of that weight.", "The remaining notes are on the crystal's structure and ground state.", "r²SCAN puts the magnetic metals Cr, Fe and Co too low in energy beside many of their compounds, so one that has been made can seem unstable, most of all where that element is among its competing phases.", "r²SCAN can give a metal moments that are too large, or that the real one lacks, and can choose the wrong order."], "caution": "The crystal's structure or ground state is in some doubt; see the notes after the results.", "values": {"filled_shells": {"V 3d": {"electrons_per_atom": 3.7, "centre_eV": -3.13, "lower_mark_eV": -5.2, "upper_mark_eV": -0.8}, "Fe 3d": {"electrons_per_atom": 6.4, "centre_eV": -3.88, "lower_mark_eV": -5.6, "upper_mark_eV": -1.3}, "Rh 4d": {"electrons_per_atom": 8.3, "centre_eV": -3.06, "lower_mark_eV": -5.3, "upper_mark_eV": -1.0}}, "states_at_the_fermi_level_per_eV_per_atom": 0.46, "mean_states_per_eV_per_atom_in_ranges_from_the_fermi_level": {"−1.5 to 0 eV": 0.95, "−0.3 to 0 eV": 0.5, "0 to 0.3 eV": 0.64, "0 to 1.5 eV": 1.3}, "shares_at_the_fermi_level_percent": {"Rh 4d": 53, "V 3d": 18, "Fe 3d": 15, "the rest": 14}, "states_at_the_fermi_level_per_eV_per_atom_of_its_element": {"V 3d": 0.65, "Fe 3d": 0.27, "Rh 4d": 0.39}}, "structure": {"cell": {"a": 5.258, "b": 10.204, "c": 4.055}, "sites": [["V", "2a", 0, 0, 0], ["Fe", "4h", 0.1687, 0.3613, 0.5], ["Rh", "2c", 0, 0.5, 0], ["Rh", "4g", 0.1017, 0.7681, 0], ["Rh", "4h", 0.1832, 0.1078, 0.5]], "relaxed_in": "r²SCAN", "starting_structure": "a calculated one from the Alexandria database"}, "ground_state": {"method": "r²SCAN", "program": "our DFT code", "energy_above_hull_meV_per_atom": 90, "magnetic_order": "ferrimagnetic"}, "notes_on_the_results": {"notes": ["Within 1.5 eV of the Fermi level the density of states, per eV and atom and averaged over about 0.1 eV, is highest (1.63) at +1.00 eV. Within 1.5 eV of the Fermi level it is lowest (0.46) at the Fermi level.", "The remaining notes are on the crystal's structure and ground state.", "The crystal's relaxation moved far from the starting structure.", "The ground state leaves out spin–orbit coupling, which is strong on Rh, and can change or remove the moments, and with them the order and any gap."]}, "run_times": {"this_property": ["Our DFT code, r²SCAN single point with density of states (16 atoms, 252 k-points, 1,456-point k-mesh for the density of states, spin-polarised): 4.0 min on 16 vCPUs (Intel Xeon)."]}}